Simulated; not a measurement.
{"formula": "AlAs", "space_group": "F-43m", "property": "point defect", "of": {"defect": "N on As's site"}, "method": {"name": "r²SCAN supercell at one k-point, searched from several starting structures in PBEsol, corrected for its size, and set against HSE06's band edges, with the energies of the states that are stable or nearly so from a larger supercell of 128 atoms", "program": "VASP 6.6.1, with our DFT code for the band edges and the permittivity, and pydefect 0.10.1 for the correction", "known_error": "This sort of defect wasn't checked systematically, but donors' levels deeper than 0.1 eV were 0.4 eV from measured ones on average, and anion vacancies' 0.6 eV; formation energies were 0.5 eV off for Schottky and Frenkel pairs, nearly all in halides, and a like calculation of neutral oxygen vacancies was 0.8 eV off; those tests had no larger supercell."}, "notes": ["Charges from +2 to −2 were calculated, in a supercell of 54 atoms whose images lie 12.0 Å apart. There, at one mean-value k-point, away from Γ, VASP relaxed twelve defect structures with PBEsol, and then, with r²SCAN, the best at each charge that the defect held. A relaxation stops, often at its first step in the second functional, once it is predicted to gain under 4 meV more in the first or 8 meV in the second, and that gain is counted. One that runs out of steps may have up to 50 meV left. The size correction (after Kumagai and Oba) uses a static permittivity of 10.2.", "N₂ is taken as no richer than at 1000 K and 1 bar, and all else is at 0 K.", "An electron that might trap itself beside it wasn't sought. Only the nearest neighbours are listed, so longer bonds may be left out.", "The remaining notes are on the crystal's structure and ground state.", "The gap in r²SCAN is typically 20 to 30% too narrow, by our tests."], "values": {"host_band_gap_eV": 2.09, "stable_charges": [0], "transition_levels": [], "formation_energy_with_fermi_level_at_valence_band_top_eV": {"0": 2.15, "-1": 4.43, "-2": 7.25}, "formation_energy_with_fermi_level_in_mid_gap_eV": 2.15, "growth_for_these_energies": {"favours_the_defect": "most", "chemical_potentials_from_elements_at_0_K_eV": {"N": -2.01, "As": 0.0}, "in_equilibrium_with": ["solid AlN from the Materials Project"]}}, "structure": {"cell": {"a": 5.678}, "sites": [["Al", "4a", 0, 0, 0], ["As", "4c", 0.25, 0.25, 0.25]], "relaxed_in": "r²SCAN", "starting_structure": "a measured one from the Crystallography Open Database"}, "ground_state": {"method": "r²SCAN", "program": "our DFT code", "energy_above_hull_meV_per_atom": 0, "magnetic_order": "none"}, "notes_on_the_results": {"notes": ["Aligned by the mean electrostatic potential, HSE06's valence-band top lies 0.24 eV below r²SCAN's, and its conduction-band bottom 0.05 eV above r²SCAN's, whose gap is 1.81 eV with the supercell's settings. Unless it is said below, a deep level stays put while those edges move, so its depth changes by that edge's shift.", "With r²SCAN, VASP also relaxed the states that are stable or nearly so in a larger supercell, of 128 atoms whose images lie 16.1 Å apart, and corrected them likewise. That changed their energies by −0.23 eV at 0 and −0.17 eV at −1. The results include those changes, while the structures and any other state's energy are the first cell's. Counting from the valence-band top, the first cell alone gave no level in the gap. A still larger cell might move the formation energy by up to as much again, either way.", "The defect is neutral at every Fermi level, with no level in the gap. No negative state was found to be stable in the gap (though the crossing (0/−1) lies only 0.18 eV inside the conduction band).", "At a charge of 0, it has 4 Al at 2.05 Å, where As had 4 Al at 2.46 Å."]}, "run_times": {"this_property": ["Our DFT code, r²SCAN single point (2 atoms, 6×6×6 k-mesh): 4 s on 4 vCPUs (AMD EPYC).", "Our DFT code, HSE06 single point with band energies (2 atoms, 6×6×6 k-mesh, bands at 1 k-point): 5 s on 16 vCPUs (AMD EPYC).", "Our DFT code, r²SCAN single point with band energies (2 atoms, 7×7×7 k-mesh, bands at 4 k-points): 5 s on 4 vCPUs (AMD EPYC).", "Our DFT code, r²SCAN DFPT Γ-point phonons, permittivity and Born charges with their ground state (2 atoms, 7×7×7 k-mesh, 7×7×7 k-mesh for the density and further k-points of its own for the field's response): 6 s on 4 vCPUs (AMD EPYC).", "pydefect, finite-size charge corrections, 14 runs: 2 to 3 s each on 4 vCPUs (Intel Xeon), summing to 29 s.", "Its runs, timed or not, include those on the perfect crystal, and any on an element, but not those behind its hull of competing phases."]}}